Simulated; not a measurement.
{"formula": "CaNiIn4", "space_group": "Cmcm", "property": "surface energy and work function", "of": {"face": "(0 1 0)", "terminations": ["2 In, with In at 1.21 Å beneath it as cut", "In, with Ca at 0.86 Å beneath it as cut"]}, "method": {"name": "r²SCAN on a slab", "program": "dft", "known_error": "In our r²SCAN tests, work functions were 0.2 eV too low on average and up to 0.7 (37 faces of 16 crystals), and five elements' mean surface energies within 21% of measurement; compounds' are untested."}, "notes": ["The surface stress is rough: in our test on one face of a metal, it went from 0.8 to 1.9 N/m with the mesh and the thickness.", "The cut breaks 18.6 Ca–In (3.29 to 3.54 Å) and 18.6 In–In (3.11 to 3.15 Å) bonds per nm², for the two new faces together.", "The slab's two sides differ, so its energy and stress are their means, and any pair of numbers is in the order of the terminations.", "The slab is bare and stoichiometric. A learned potential (PET-OMat) chose its cut and starting positions, from which r²SCAN relaxed it, with its middle held. A reconstruction may have been missed, and no other thickness was tried."], "values": {"mean_surface_energy_J_per_m2": 0.86, "work_function_eV": [4.03, 3.93], "mean_tensile_surface_stress_averaged_over_directions_N_per_m": 0.6, "outer_atoms_move_out_from_slab_middle_A": [{"In": -0.14}, {"In": -0.01}]}, "structure": {"cell": {"a": 4.402, "b": 16.668, "c": 7.317}, "sites": [["Ca", "4c", 0, 0.3755, 0.25], ["Ni", "4c", 0, 0.7264, 0.25], ["In", "4a", 0, 0, 0], ["In", "4c", 0, 0.5728, 0.25], ["In", "8f", 0, 0.188, 0.0484]], "relaxed_in": "r²SCAN", "starting_structure": "a measured one from the Crystallography Open Database", "slab": {"atoms": 24, "thickness_A": 16.7, "surface_cell": {"a": 4.4, "b": 7.32, "gamma": 90.0}}}, "ground_state": {"method": "r²SCAN", "program": "dft", "energy_above_hull_meV_per_atom": 14, "magnetic_order": "none"}, "notes_on_the_results": {"notes": ["Another cut of this face gives 0.82 J/m²."]}, "run_times": {"this_property": ["The learned potential PET-OMat, first guess at the structure, which DFT may not use (12 atoms): 8 s on 4 vCPUs (AMD EPYC).", "The learned potential PET-OMat, screening and relaxations of candidate slabs, 3 runs (at most 112 atoms): from 36 s (1 face) to 5.1 min (14 faces) on 16 vCPUs (AMD EPYC), summing to 6.5 min.", "r²SCAN relaxation in a fixed cell (48 atoms, 20 k-points, cell with vacuum, 5 steps): 7 s on one H100 GPU.", "r²SCAN relaxation in a fixed cell, 3 runs (cell with vacuum): from 47 s (60 atoms, 15 k-points, 4 steps) to 58 s (48 atoms, 25 k-points, 6 steps) on 16 vCPUs, summing to 2.7 min.", "r²SCAN single point (48 atoms, 35 k-points, cell with vacuum): 5 s on one H100 GPU.", "r²SCAN single point, 5 runs: from 2.0 min (12 atoms, 960 k-points) to 4.6 min (24 atoms, 448 k-points) on 4 vCPUs (Intel Xeon), summing to 16 min.", "r²SCAN single point, 2 runs: 56 s (12 atoms, 832 k-points) and 91 s (24 atoms, 104 k-points, cell with vacuum) on 16 vCPUs (Intel Xeon).", "Together these used 4.2 vCPU-hours and 12 s of an H100.", "These runs were for 4 cuts of its faces together."]}}